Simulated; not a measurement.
{"formula": "Pb6MoO6(BO3)2", "space_group": "Cmcm", "property": "spin–orbit splittings at the band edges", "method": {"name": "r²SCAN with spin–orbit coupling", "program": "dft", "known_error": "In our tests on 11 semiconductors with no atom heavier than tellurium, r²SCAN's split-off energies were typically 5% under the measured ones (in Carrier and Wei, arXiv:cond-mat/0403409), while its gaps are usually too narrow, and its spin splittings have had only one test against measurement (Sakano et al., arXiv:1205.3005)."}, "notes": ["The bands, and so the gap, were made self-consistent with spin–orbit coupling, with no atom moved.", "The crystal has an inversion, which with time reversal keeps every level twofold, so no band's spins are split.", "Coordinates of k are in the reciprocal axes of the conventional cell.", "The remaining notes are on the crystal's structure and ground state.", "The gap in r²SCAN+rVV10 is typically 20 to 30% too narrow, by our tests."], "structure": {"cell": {"a": 18.364, "b": 6.279, "c": 11.717}, "sites": [["Pb", "8g", 0.2074, 0.2017, 0.25], ["Pb", "16h", 0.1042, 0.2621, 0.5918], ["Mo", "4c", 0, 0.2295, 0.25], ["B", "8e", 0.2466, 0, 0], ["O", "8e", 0.1709, 0, 0], ["O", "8f", 0, 0.0684, 0.1264], ["O", "8g", 0.0774, 0.4008, 0.25], ["O", "8g", 0.1465, 0.8728, 0.25], ["O", "16h", 0.2164, 0.4428, 0.5971]], "relaxed_in": "r²SCAN+rVV10", "starting_structure": "a calculated one from the Materials Project"}, "values": {"r²SCAN_gap_without_the_coupling_eV": 2.42, "r²SCAN_gap_with_the_coupling_eV": 2.35, "valence_top_at": "zone-boundary point k = (1, 0, 0)", "conduction_bottom_at": "zone-boundary point k = (1, 0, 0)", "valence_spin_splitting_meV": 0, "valence_spin_splitting_coefficient_α_eV_Å": 0, "conduction_spin_splitting_meV": 0, "conduction_spin_splitting_coefficient_α_eV_Å": 0}, "ground_state": {"method": "r²SCAN+rVV10", "program": "dft", "energy_above_hull_meV_per_atom": 0, "magnetic_order": "none"}, "notes_on_the_results": {"notes": ["Without the coupling, neither edge is a threefold level that lies clear of the other bands, so no split-off energy is given."]}, "run_times": {"this_property": ["r²SCAN single point (42 atoms, 16 k-points): 41 s on 4 vCPUs (Intel Xeon).", "r²SCAN single point (42 atoms, 72 k-points): 11 s on 16 vCPUs (AMD EPYC).", "r²SCAN single point with band energies, 2 runs (42 atoms, 16 k-points): 10 s (bands at 4 k-points) and 15 s (bands at 28 k-points) on 16 vCPUs (AMD EPYC).", "r²SCAN+SOC single point with band energies (42 atoms, 16 k-points, with a search for the band edges over many further k-points): 32 s on 16 vCPUs (AMD EPYC).", "Together these used 21 vCPU-minutes."]}}